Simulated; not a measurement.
{"formula": "K3Hg(NO2)4(NO3)", "space_group": "Pnma", "property": "spin–orbit splittings at the band edges", "method": {"name": "r²SCAN with spin–orbit coupling", "program": "dft", "known_error": "In our tests on 11 semiconductors with no atom heavier than tellurium, r²SCAN's split-off energies were typically 5% under the measured ones (in Carrier and Wei, arXiv:cond-mat/0403409), while its gaps are usually too narrow, and its spin splittings have had only one test against measurement (Sakano et al., arXiv:1205.3005)."}, "notes": ["The bands, and so the gap, were made self-consistent with spin–orbit coupling, with no atom moved.", "The crystal has an inversion, which with time reversal keeps every level twofold, so no band's spins are split.", "The remaining notes are on the crystal's structure and ground state.", "The gap in r²SCAN is typically 20 to 30% too narrow, by our tests."], "structure": {"cell": {"a": 12.07, "b": 10.631, "c": 9.317}, "sites": [["K", "4c", 0.0194, 0.25, 0.096], ["K", "8d", 0.1985, 0.502, 0.4401], ["Hg", "4c", 0.0928, 0.25, 0.6871], ["N", "4c", 0.2511, 0.25, 0.2399], ["N", "4c", 0.3409, 0.25, 0.6631], ["N", "4c", 0.4639, 0.25, 0.084], ["N", "8d", 0.0386, -0.0005, 0.7987], ["O", "4c", 0.0679, 0.25, 0.4232], ["O", "4c", 0.2977, 0.25, 0.3597], ["O", "4c", 0.4146, 0.25, 0.9669], ["O", "8d", 0.025, 0.0265, 0.67], ["O", "8d", 0.0798, 0.085, 0.8745], ["O", "8d", 0.2138, 0.6506, 0.1704], ["O", "8d", 0.2261, 0.1477, 0.1811]], "relaxed_in": "r²SCAN", "starting_structure": "a measured one from the Crystallography Open Database"}, "values": {"r²SCAN_gap_without_the_coupling_eV": 2.89, "r²SCAN_gap_with_the_coupling_eV": 2.88, "valence_top_at": "Γ", "conduction_bottom_at": "Γ", "valence_spin_splitting_meV": 0, "valence_spin_splitting_coefficient_α_eV_Å": 0, "conduction_spin_splitting_meV": 0, "conduction_spin_splitting_coefficient_α_eV_Å": 0}, "ground_state": {"method": "r²SCAN", "program": "dft", "energy_above_hull_meV_per_atom": 107, "magnetic_order": "none"}, "notes_on_the_results": {"notes": ["Without the coupling, neither edge is a threefold level that lies clear of the other bands, so no split-off energy is given."]}, "run_times": {"this_property": ["r²SCAN+SOC single point with band energies (80 atoms, 8 k-points, with a search for the band edges over many further k-points): 2.2 min on 16 vCPUs (Intel Xeon)."]}}